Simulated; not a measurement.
{"formula": "TlPb2IrO8", "space_group": "Cmmm", "property": "magnetic ground state among collinear orders", "method": {"name": "r²SCAN", "program": "The DFT code, and the DFT code for spin–orbit coupling, in r²SCAN's locally collinear form", "known_error": "On oxides and halides that come out as metals without a U in our tests, it told rightly whether a magnet has a net moment or is an antiferromagnet in 25 of 44, and gave moments to 32 of 38 that have no magnetic order. Its competing phases and elements may have used any of our builds. Put on one zero, their energies agreed within 0.13 meV per atom in nine of ten, but about one magnetic run in fifty ended in another state."}, "notes": ["The moments are spins alone, and a site's is that within a sphere whose radius is about 0.4 of its atom's shortest bond. That holds only a third to three quarters of a 4d or 5d ion's spin.", "A label such as O2 counts that element's sites, in the structure's order.", "The values with spin–orbit coupling rest on a further run, with no atom moved and the spins started along c. All the others leave it out.", "Without a U, r²SCAN can turn an insulating oxide or halide with moments into a metal.", "The magnetic orders were compared without spin–orbit coupling, which is strong on Ir, and can change which is lowest.", "r²SCAN can give a metal moments that are too large, or that the real one lacks, and can choose the wrong order."], "caution": "Some of these results are doubtful; see the notes after them.", "structure": {"cell": {"a": 6.853, "b": 6.831, "c": 6.849}, "sites": [["Tl", "2a", 0, 0, 0], ["Pb", "4l", 0, 0.5, 0.2547], ["Ir", "2d", 0, 0, 0.5], ["O", "4g", 0.3114, 0, 0], ["O", "4h", 0.2837, 0, 0.5], ["O", "8n", 0, 0.1847, 0.2819]], "relaxed_in": "r²SCAN", "starting_structure": "a calculated one from the Alexandria database"}, "values": {"magnetic_order": "antiferromagnetic", "kind_of_order_is_decided_in_this_method": true, "net_moment_μB_per_formula_unit": 0.0, "site_moments_μB": {"Ir": [0.8, -0.8], "O2": [0.12, -0.12], "O3": [0.1, -0.1]}, "with_spin_orbit": {"sizes_of_spin_moments_μB": {"Ir": 0.7}}, "without_it_on_the_same_k_points": {"sizes_of_spin_moments_μB": {"Ir": 0.8}}, "list_of_orders": [{"order": "the ground state's order (spins opposed in all of the Ir–Ir pairs at 4.84 Å, none at 6.83 Å and half at 6.85 Å)", "energy_meV_per_magnetic_atom": -27}, {"order": "spins opposed in half of the Ir–Ir pairs at 4.84 Å, all at 6.83 Å and all at 6.85 Å", "energy_meV_per_magnetic_atom": -24}, {"order": "spins opposed in all of the Ir–Ir pairs at 4.84 Å, none at 6.83 Å and none at 6.85 Å", "energy_meV_per_magnetic_atom": -20}, {"order": "spins opposed in half of the Ir–Ir pairs at 4.84 Å, all at 6.83 Å and half at 6.85 Å", "energy_meV_per_magnetic_atom": -15.7}, {"order": "parallel spins", "energy_meV_per_magnetic_atom": 0}]}, "ground_state": {"method": "r²SCAN", "program": "The DFT code, and the DFT code for spin–orbit coupling, in r²SCAN's locally collinear form", "energy_above_hull_meV_per_atom": 59}, "notes_on_the_results": {"notes": ["By their coarse meshes of k-points, the list's energies can be several meV off.", "Spins are opposed in all of the Ir–Ir pairs at 4.84 Å and in none at 6.83 Å.", "This is the lowest state found from seven collinear starts. The list's distances and energies, per Ir, are from rougher runs with fewer k-points, on the structure relaxed from parallel spins. With the two compared states relaxed and with the full k-points, this state lies 29 meV per Ir below parallel spins. The list leaves out further states, from −3.8 up.", "With spin–orbit coupling, Ir's spin density can point many ways within each atom, and r²SCAN has no unique form for that. The run with it takes the locally collinear form, which follows the spin's direction at each point. The gap and Ir's spin can depend strongly on that choice, and on the code. The projected form, which is the DFT code's default and takes only the spin along one axis, tends to give narrower gaps, and the multicollinear form wider ones. None is known to be the most accurate.", "The integral of the spin density's size, whatever its direction, is 1.78 μB per formula unit with the coupling and 1.97 without it."]}}